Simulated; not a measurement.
{"material": "TiCu₂Al on diamond(001)", "family": "contacts to diamond", "design": {"semiconductor": "diamond", "face": "(001)", "contact": "TiCu2Al", "termination": null}, "name": "TiCu₂Al on diamond(001)", "semiconductor": "diamond", "semiconductor_face": "(001)", "contact": "TiCu2Al", "contact_structure": "relaxed from COD 1541231", "contact_space_group": "Fm-3m", "spin": "none, so any magnetic order is left out", "terminating_element": null, "segregated_element": null, "method": "Periodic cells of alternating semiconductor and contact, each with two interfaces and its own orientation of the contact, which takes the strain. The learned potential PET-MAD chose each cell's endings and arrangement. Our DFT code then relaxed all but the semiconductor's middle in r²SCAN (PAW, 480 eV). A barrier joins r²SCAN's Fermi level to the bulk's HSE06 band edges through the electrostatic potential in that middle, with spin–orbit coupling in the valence edge. It and the interface energy are means of the cell's two interfaces. The interface energy is against the bulk semiconductor and the strained contact, whose strain energy is the learned potential's, at the chemical potentials given, which are in the middle of any range that is left free, and against the pure element for any added atoms. That with no reservoir has each cell at the potentials that favour it least, of those that the two crystals allow. A relaxation has settled once its forces are under 0.12 eV/Å and the next step promises under 0.03 eV, or once they are under 0.35 eV/Å and two steps have gained under 0.03 eV.", "check_against_measurements": {"summary": "This method failed its comparison with measurements on such contacts. Against published hole barriers of 38 contacts on bare or terminated diamond, it was 0.62 eV off (root mean square), and 0.31 eV too high on average. The difference between two contacts or terminations was 0.66 eV off, which ties with the 0.67 eV of predicting none. Compounds and interface energies are unchecked. That comparison came before terminated faces were made to keep their order, and a rerun of most of those cases was no better. The calculated gap is 5.30 eV, against a measured 5.47 (as quoted by Baumann and Nemanich, Journal of Applied Physics 83, 2072, 1998). So these values are this method's, and aren't known to be a real contact's.", "properties": {}}, "notes": ["with one cell, the barrier is that of the arrangement found, and another search could give a different one", "every interface is clean and at 0 K; the search lets the outer 3 to 4 Å of each crystal mix, which for a reactive metal can take up most or all of the contact, as that may be only 11 Å thick", "the search is short and can miss the lowest arrangement, and the barriers have no image lowering or band bending", "the k-mesh is shifted to leave out the zone's centre, so states at a band's very edge aren't sampled; a negative barrier means that the Fermi level lies in the band, and its size is rough", "VASP supplied the band edges' small steps from the k-mesh to the true extrema, and the spin–orbit shift"], "electron_barrier_eV": 4.34, "hole_barrier_eV": 0.96, "hse06_band_gap_eV": 5.3, "interface_energy_J_per_m2": 3.51, "interface_energy_with_no_reservoir_J_per_m2": 3.74, "values_are": "means over the cells", "cells_without_a_result": 0, "barrier_standard_error_eV": 0.14, "barrier_standard_error_is": "from the 0.14 eV by which such a contact's cells usually scatter", "chemical_potentials_against_the_elements_eV": {"C": 0.0, "Ti": -0.46, "Cu": -0.23, "Al": -0.46}, "cells": [{"contact_face": "(100)", "contact_strains_percent": [-5.9, -5.9], "area_angstrom2": 31.7, "formula": "C98Al10Cu16Ti10", "electron_barrier_eV": 4.34, "hole_barrier_eV": 0.96, "interface_energy_J_per_m2": 3.51, "k_mesh": [6, 6, 1], "largest_force_eV_per_angstrom": 0.271, "relaxation_settled": true, "thickest_mixed_layer_angstrom": 0.0, "contact_atoms": 36, "contact_atoms_over_3.6_angstrom_from_the_semiconductors": 20, "structure_from_the_learned_potential": {"lattice_angstrom": [[2.518, 5.035, 0.0], [-5.035, 2.518, 0.0], [1.244, -2.508, 32.927]], "species": ["Al", "Ti", "Ti", "Al", "Cu", "Cu", "Cu", "Cu", "Al", "Al", "Ti", "Ti", "C", "C", "C", "C", "C", "C", "C", "C", "C", "C", "C", "C", "C", "C", "C", "C", "C", "C", "C", "C", "C", "C", "C", "C", "C", "C", "C", "C", "C", "C", "C", "C", "C", "C", "C", "C", "C", "C", "C", "C", "C", "C", "C", "C", "C", "C", "C", "C", "C", "C", "C", "C", "C", "C", "C", "C", "C", "C", "C", "C", "C", "C", "C", "C", "C", "C", "C", "C", "C", "C", "C", "C", "C", "C", "C", "C", "C", "C", "C", "C", "C", "C", "C", "C", "C", "C", "C", "C", "C", "C", "C", "C", "C", "C", "C", "C", "C", "C", "Ti", "Ti", "Al", "Al", "Cu", "Cu", "Cu", "Cu", "Al", "Ti", "Ti", "Al", "Cu", "Cu", "Cu", "Cu", "Ti", "Ti", "Al", "Al", "Cu", "Cu", "Cu", "Cu"], "cartesian_positions_angstrom": [[-3.762, 3.766, -13.746], [-1.244, 2.506, -13.685], [-2.502, 6.282, -13.676], [0.015, 5.024, -13.571], [-1.958, 4.372, -12.061], [-0.531, 0.641, -12.061], [0.623, 3.034, -12.032], [-3.107, 1.977, -12.031], [-2.503, 6.285, -10.708], [-1.246, 2.508, -10.534], [0.016, 5.021, -10.079], [-3.766, 3.768, -9.705], [-1.406, 3.749, -8.926], [-1.098, 1.262, -8.925], [1.64, 3.747, -8.837], [-1.617, 6.311, -8.839], [-1.309, 4.988, -8.056], [1.317, 5.064, -8.048], [-1.251, 2.506, -8.053], [-3.813, 2.473, -7.988], [-3.722, 5.068, -7.99], [0.002, 5.037, -7.168], [-2.525, 2.489, -7.145], [0.025, 2.543, -7.149], [0.024, 0.032, -7.082], [-2.526, 5.0, -7.081], [0.004, 6.282, -6.244], [0.006, 1.281, -6.226], [0.005, 3.785, -6.256], [-2.517, 3.754, -6.223], [-2.511, 6.29, -6.207], [-1.25, 3.767, -5.348], [-1.254, 1.264, -5.344], [-1.25, 6.294, -5.333], [-3.774, 3.782, -5.335], [1.257, 3.786, -5.343], [-1.259, 2.517, -4.449], [-1.26, 5.029, -4.453], [1.26, 5.04, -4.45], [-3.778, 5.044, -4.449], [-3.776, 2.523, -4.447], [0.0, 5.036, -3.561], [-2.518, 2.518, -3.561], [-2.518, 5.036, -3.561], [0.0, 0.0, -3.561], [0.0, 2.518, -3.561], [0.0, 6.294, -2.67], [-2.518, 3.777, -2.67], [-2.518, 6.294, -2.67], [0.0, 1.259, -2.67], [0.0, 3.777, -2.67], [1.259, 3.777, -1.78], [-1.259, 1.259, -1.78], [-1.259, 3.777, -1.78], [-1.259, 6.294, -1.78], [-3.777, 3.777, -1.78], [1.259, 5.036, -0.89], [-1.259, 2.518, -0.89], [-1.259, 5.036, -0.89], [-3.777, 2.518, -0.89], [1.259, 2.518, -0.89], [-2.518, 5.036, 0.0], [0.0, 0.0, 0.0], [0.0, 2.518, 0.0], [0.0, 5.036, 0.0], [-2.518, 2.518, 0.0], [-2.518, 6.294, 0.89], [0.0, 1.259, 0.89], [0.0, 3.777, 0.89], [-2.518, 1.259, 0.89], [-2.518, 3.777, 0.89], [-1.259, 3.777, 1.78], [-1.259, 6.294, 1.78], [-3.777, 3.777, 1.78], [1.259, 3.777, 1.78], [-1.259, 1.259, 1.78], [-1.259, 5.036, 2.67], [-3.777, 2.518, 2.67], [1.259, 2.518, 2.67], [1.259, 5.036, 2.67], [-1.259, 2.518, 2.67], [0.0, 2.518, 3.561], [0.0, 5.036, 3.561], [-2.518, 2.518, 3.561], [-2.518, 5.036, 3.561], [0.0, 0.0, 3.561], [-0.004, 6.294, 4.446], [-0.006, 3.773, 4.452], [-2.522, 3.78, 4.447], [-0.004, 1.254, 4.457], [-2.525, 6.299, 4.452], [-1.267, 3.77, 5.329], [-1.26, 6.312, 5.333], [-1.268, 1.232, 5.338], [-3.777, 3.78, 5.356], [1.253, 3.762, 5.356], [-1.253, 5.069, 6.198], [-1.285, 2.476, 6.2], [1.238, 5.002, 6.26], [-3.77, 2.54, 6.257], [-3.799, 5.029, 6.275], [-0.051, 4.999, 7.1], [-2.485, 2.565, 7.104], [-2.524, 7.548, 7.166], [-2.484, 5.076, 7.158], [-0.067, 2.477, 7.173], [-2.158, 3.762, 7.949], [-0.372, 3.802, 7.947], [-0.161, 1.238, 8.04], [-2.375, 6.307, 8.041], [-2.525, 1.26, 8.809], [-3.78, 5.032, 9.189], [-5.04, 2.516, 9.647], [-1.261, 3.776, 9.817], [0.651, 4.509, 11.144], [-3.17, 3.045, 11.145], [-1.799, 5.687, 11.174], [-0.717, 1.865, 11.176], [-3.777, 5.036, 12.679], [-1.258, 3.776, 12.787], [-5.036, 2.517, 12.795], [-2.518, 1.259, 12.867], [-3.156, 3.182, 14.399], [0.64, 4.37, 14.4], [-0.595, 1.905, 14.394], [-1.921, 5.649, 14.394], [-3.776, 5.034, 16.023], [-2.517, 1.258, 16.014], [-1.258, 3.777, 16.02], [-5.035, 2.518, 16.02], [-1.914, 5.649, 17.646], [-0.6, 1.902, 17.646], [0.638, 4.376, 17.64], [-3.152, 3.176, 17.641]]}, "structure_relaxed_in_r2scan": {"lattice_angstrom": [[2.518, 5.035, 0.0], [-5.035, 2.518, 0.0], [1.249, -2.512, 32.947]], "species": ["Al", "Ti", "Ti", "Al", "Cu", "Cu", "Cu", "Cu", "Al", "Al", "Ti", "Ti", "C", "C", "C", "C", "C", "C", "C", "C", "C", "C", "C", "C", "C", "C", "C", "C", "C", "C", "C", "C", "C", "C", "C", "C", "C", "C", "C", "C", "C", "C", "C", "C", "C", "C", "C", "C", "C", "C", "C", "C", "C", "C", "C", "C", "C", "C", "C", "C", "C", "C", "C", "C", "C", "C", "C", "C", "C", "C", "C", "C", "C", "C", "C", "C", "C", "C", "C", "C", "C", "C", "C", "C", "C", "C", "C", "C", "C", "C", "C", "C", "C", "C", "C", "C", "C", "C", "C", "C", "C", "C", "C", "C", "C", "C", "C", "C", "C", "C", "Ti", "Ti", "Al", "Al", "Cu", "Cu", "Cu", "Cu", "Al", "Ti", "Ti", "Al", "Cu", "Cu", "Cu", "Cu", "Ti", "Ti", "Al", "Al", "Cu", "Cu", "Cu", "Cu"], "cartesian_positions_angstrom": [[-3.767, 3.772, -13.72], [-1.249, 2.513, -13.669], [-2.509, 6.29, -13.699], [0.01, 5.031, -13.54], [-1.96, 4.384, -12.043], [-0.539, 0.645, -12.042], [0.6, 3.032, -12.012], [-3.099, 1.993, -12.013], [-2.508, 6.291, -10.702], [-1.251, 2.514, -10.501], [0.01, 5.031, -10.076], [-3.769, 3.773, -9.697], [-1.407, 3.755, -8.915], [-1.097, 1.27, -8.914], [1.644, 3.752, -8.824], [-1.627, 6.316, -8.825], [-1.314, 4.995, -8.046], [1.322, 5.069, -8.04], [-1.25, 2.513, -8.035], [-3.815, 2.468, -7.983], [-3.724, 5.081, -7.985], [0.002, 5.027, -7.167], [-2.525, 2.48, -7.146], [0.025, 2.54, -7.144], [0.021, 0.027, -7.079], [-2.524, 5.004, -7.081], [0.007, 6.278, -6.247], [0.011, 1.277, -6.224], [0.003, 3.778, -6.245], [-2.516, 3.749, -6.232], [-2.514, 6.29, -6.206], [-1.257, 3.761, -5.346], [-1.254, 1.255, -5.346], [-1.249, 6.28, -5.34], [-3.767, 3.765, -5.335], [1.259, 3.773, -5.337], [-1.258, 2.508, -4.452], [-1.259, 5.022, -4.452], [1.258, 5.031, -4.451], [-3.778, 5.026, -4.45], [-3.776, 2.506, -4.448], [0.0, 5.036, -3.561], [-2.518, 2.518, -3.561], [-2.518, 5.036, -3.561], [0.0, 0.0, -3.561], [0.0, 2.518, -3.561], [0.0, 6.294, -2.67], [-2.518, 3.777, -2.67], [-2.518, 6.294, -2.67], [0.0, 1.259, -2.67], [0.0, 3.777, -2.67], [1.259, 3.777, -1.78], [-1.259, 1.259, -1.78], [-1.259, 3.777, -1.78], [-1.259, 6.294, -1.78], [-3.777, 3.777, -1.78], [1.259, 5.036, -0.89], [-1.259, 2.518, -0.89], [-1.259, 5.036, -0.89], [-3.777, 2.518, -0.89], [1.259, 2.518, -0.89], [-2.518, 5.036, 0.0], [0.0, 0.0, 0.0], [0.0, 2.518, 0.0], [0.0, 5.036, 0.0], [-2.518, 2.518, 0.0], [-2.518, 6.294, 0.89], [0.0, 1.259, 0.89], [0.0, 3.777, 0.89], [-2.518, 1.259, 0.89], [-2.518, 3.777, 0.89], [-1.259, 3.777, 1.78], [-1.259, 6.294, 1.78], [-3.777, 3.777, 1.78], [1.259, 3.777, 1.78], [-1.259, 1.259, 1.78], [-1.259, 5.036, 2.67], [-3.777, 2.518, 2.67], [1.259, 2.518, 2.67], [1.259, 5.036, 2.67], [-1.259, 2.518, 2.67], [0.0, 2.518, 3.561], [0.0, 5.036, 3.561], [-2.518, 2.518, 3.561], [-2.518, 5.036, 3.561], [0.0, 0.0, 3.561], [-0.003, 6.294, 4.444], [0.007, 3.773, 4.45], [-2.526, 3.781, 4.45], [-0.006, 1.255, 4.457], [-2.523, 6.298, 4.454], [-1.259, 3.77, 5.314], [-1.259, 6.318, 5.333], [-1.269, 1.234, 5.34], [-3.783, 3.786, 5.358], [1.26, 3.769, 5.361], [-1.248, 5.064, 6.182], [-1.277, 2.486, 6.194], [1.24, 5.006, 6.26], [-3.768, 2.545, 6.254], [-3.775, 5.036, 6.28], [-0.052, 4.99, 7.093], [-2.481, 2.564, 7.093], [-2.521, 7.557, 7.148], [-2.456, 5.073, 7.153], [-0.06, 2.483, 7.152], [-2.144, 3.752, 7.933], [-0.376, 3.801, 7.934], [-0.159, 1.248, 8.025], [-2.366, 6.312, 8.023], [-2.521, 1.26, 8.806], [-3.778, 5.037, 9.185], [-5.037, 2.519, 9.61], [-1.26, 3.777, 9.81], [0.666, 4.52, 11.121], [-3.186, 3.036, 11.121], [-1.805, 5.686, 11.151], [-0.714, 1.87, 11.151], [-3.777, 5.037, 12.645], [-1.26, 3.778, 12.807], [-5.036, 2.519, 12.776], [-2.518, 1.26, 12.832], [-3.158, 3.174, 14.388], [0.638, 4.381, 14.388], [-0.607, 1.9, 14.392], [-1.912, 5.656, 14.392], [-3.777, 5.037, 16.029], [-2.518, 1.26, 16.026], [-1.26, 3.778, 16.027], [-5.036, 2.519, 16.027], [-1.909, 5.656, 17.663], [-0.61, 1.9, 17.663], [0.637, 4.384, 17.667], [-3.156, 3.171, 17.666]]}}], "notes_on_the_results": {"notes": ["the search could add or remove atoms at the chemical potentials given, as if from a reservoir, and the interface energy includes what that gained; had the two crystals been their only source, with pure elements left over, the same cells would give 3.74 J/m², or less if those elements reacted in turn"]}, "run_times": ["structure search with the learned potential PET-MAD (134 atoms): 685 s on 16 vCPUs (Intel Xeon).", "r²SCAN relaxation in our DFT code (134 atoms): 134 s on 16 vCPUs (AMD EPYC).", "r²SCAN single point in our DFT code (134 atoms): 441 s on 16 vCPUs (AMD EPYC)."]}